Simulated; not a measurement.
{"formula": "HoVO4", "space_group": "I4_1/amd", "property": "Seebeck coefficient against doping and temperature", "of": {"carriers": "electrons"}, "method": {"name": "Boltzmann equation at a constant relaxation time, on HSE06's bands without spin–orbit coupling, as our own script fitted them to its levels and r²SCAN's", "program": "Our DFT code and BoltzTraP2 26.3.1", "known_error": "In our only tests with gaps over 1 eV in r²SCAN, on three oxides and TiCoSb, whose gaps reach 2.2 eV, it fell short of all 14 measured coefficients, typically by a third. Those tests were with spin–orbit coupling."}, "notes": ["BoltzTraP2 interpolated the bands from 112 k-points that symmetry leaves distinct, and misses further points near the edges by about 1 meV.", "Each mass is that of one parabolic band with as many electrons and the same conductivity or Seebeck coefficient.", "The values without an axis are for grains of all orientations side by side.", "While one sign of carrier conducts, the coefficient depends on how the relaxation time changes with energy, and not on its length. The second set of values has scattering in proportion to the density of states, which in doped crystals missed measurements by more, nearly always falling short, and sometimes had the wrong sign.", "The highest power factor is sought among the dopings of 10¹⁷ to 10²¹ per cm³ that give the coefficient the carriers' own sign, and leave the Fermi level within 0.5 eV of the gap.", "Doping only moves the Fermi level in the static crystal's bands, which is crude at 10²¹ per cm³. Phonon drag and polarons are left out, and whether the crystal can be so doped or so heated isn't calculated.", "The remaining notes are on the crystal's structure and ground state.", "Ho is calculated as trivalent, with its 4f electrons held in the core, so their moment and levels are left out. Its PAW file is pslibrary's, regenerated with an added f projector that was set by agreement with VASP.", "The gap in r²SCAN is usually too narrow, but the 4f levels that are left out, above all Pr's and Tb's, can really lie inside a wide gap, and make the real one narrower still."], "caution": "Some of these results are doubtful; see the notes after them.", "values": {"net_doping_per_cm3": [1e+18, 1e+19, 1e+20, 1e+21], "seebeck_coefficient_microvolt_per_K": {"300 K": [-508, -312, -134, -35], "600 K": [-599, -401, -211, -69], "900 K": [-653, -455, -261, -99]}, "seebeck_coefficient_with_scattering_by_density_of_states_microvolt_per_K": {"300 K": [-456, -262, -96, -15], "600 K": [-546, -349, -163, -33], "900 K": [-598, -400, -208, -52]}, "seebeck_coefficient_by_axis_microvolt_per_K": {"a": {"300 K": [-508, -312, -135, -36], "600 K": [-600, -402, -212, -71], "900 K": [-654, -456, -262, -100]}, "c": {"300 K": [-508, -311, -133, -35], "600 K": [-598, -400, -210, -67], "900 K": [-651, -454, -260, -96]}}, "conductivity_over_relaxation_time_1e18_per_ohm_m_s": {"300 K": [0.025, 0.25, 2.4, 20], "600 K": [0.023, 0.23, 2.3, 20], "900 K": [0.022, 0.22, 2.2, 19]}, "conductivity_over_relaxation_time_by_axis_1e18_per_ohm_m_s": {"a": {"300 K": [0.022, 0.22, 2.1, 18], "600 K": [0.021, 0.21, 2.0, 18], "900 K": [0.02, 0.2, 1.9, 17]}, "c": {"300 K": [0.031, 0.31, 3.0, 24], "600 K": [0.029, 0.29, 2.8, 24], "900 K": [0.027, 0.27, 2.6, 22]}}, "fermi_level_above_the_conduction_band_bottom_eV": {"300 K": [-0.09, -0.02, 0.06, 0.29], "600 K": [-0.23, -0.11, 0.03, 0.28], "900 K": [-0.4, -0.22, -0.03, 0.26]}, "conductivity_mass_in_electron_masses": {"300 K": [1.1, 1.1, 1.2, 1.4], "600 K": [1.2, 1.2, 1.2, 1.4], "900 K": [1.3, 1.3, 1.3, 1.5]}, "seebeck_mass_in_electron_masses": {"300 K": [1.1, 1.1, 1.1, 1.2], "600 K": [1.1, 1.1, 1.1, 1.2], "900 K": [1.1, 1.1, 1.2, 1.2]}, "highest_power_factor_over_relaxation_time_1e10_W_per_m_K2_s": {"300 K": 4.3, "600 K": 12, "900 K": 20}, "doping_at_that_power_factor_per_cm3": {"300 K": 1e+20, "600 K": 3e+20, "900 K": 5e+20}, "seebeck_coefficient_at_that_power_factor_microvolt_per_K": {"300 K": -137, "600 K": -139, "900 K": -146}, "gap_of_these_bands_eV": 4.48}, "structure": {"origin_choice": 2, "cell": {"a": 7.09, "c": 6.25}, "sites": [["Ho", "4a", 0, 0.75, 0.125], ["V", "4b", 0, 0.25, 0.375], ["O", "16h", 0, 0.0653, 0.2001]], "relaxed_in": "r²SCAN", "starting_structure": "a measured one from the Crystallography Open Database"}, "ground_state": {"method": "r²SCAN", "program": "our DFT code", "energy_above_hull_meV_per_atom": 0, "magnetic_order_without_4f_moments": "none"}, "notes_on_the_results": {"notes": ["The bands are r²SCAN's, corrected by a fit to HSE06's own levels at 57 k-points. Near the edges the fit misses a point that is left out of it by about 2 meV, on average.", "The bands have a gap of 4.48 eV, against a gap of 3.33 eV in r²SCAN. The 4f electrons of Ho are held in the core. That leaves out their moments, which would scatter the carriers, and their levels, which may lie in the gap and trap them.", "Within 0.3 eV of their bottom, the conduction bands have minima at Γ (one valley).", "These bands leave out spin–orbit coupling, which our DFT code can't give with the PAW files that we made to hold 4f in the core. It would change the coefficient wherever it splits or moves a band's edge. In VASP's r²SCAN, the bands have a gap of 3.33 eV with it, and a gap of 3.33 eV without.", "The remaining notes are on the crystal's structure and ground state.", "Only estimates put some other structures of this formula higher, so one may still be lower. They rest partly on a stored DFT result in our DFT code's r²SCAN+rVV10, shifted by a fit to the scale of our DFT code's r²SCAN, and partly on structures that a learned potential relaxed, and DFT didn't."]}, "run_times": {"this_property": ["Our DFT code, r²SCAN single point with band energies, 3 runs (12 atoms, 4×4×4 k-mesh): from 5 s (bands at 9 k-points) to 11 s (bands at 104 k-points) on 4 vCPUs (AMD EPYC), summing to 22 s.", "Gaussian-process model of a hybrid's correction to the bands, 3 runs: 1 to 3 s each on 4 vCPUs (Intel Xeon), summing to 6 s.", "Our DFT code, HSE06 single point with band energies, 2 runs (12 atoms, 32 k-points, light settings): 99 s (bands at 20 k-points) and 1.9 min (bands at 28 k-points) on 16 vCPUs (AMD EPYC).", "BoltzTraP2, band interpolation and Boltzmann transport (12 atoms, 12 bands, 112 irreducible k-points): 8 s on 4 vCPUs (Intel Xeon).", "BoltzTraP2, band interpolation and search for valleys (12 atoms, 12 bands, 112 irreducible k-points): 4 s on 4 vCPUs (Intel Xeon).", "Together these used 60 vCPU-minutes."]}}